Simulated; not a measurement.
{"formula": "CoPtRuO6", "space_group": "P-31c", "property": "orbital make-up of the electronic states", "method": {"name": "r²SCAN+U (U = 2.3 eV on Co), with Löwdin's projections of the states", "program": "our DFT code", "known_error": "In our tests on eleven compounds of Cr to Ni, VASP's U, which acts on other orbitals than our DFT code's, gave the d states 1 to 9 points more of the valence edge, in one made the lowest empty state another band's, and moved the d states' centre up by up to 0.4 eV and the anion's p down by up to 0.6 in the five where those were compared, while another choice of orbitals often changes a share by 10 to 60% of itself."}, "notes": ["Our DFT code projects the states on free atoms' orbitals, made orthogonal by Löwdin's method, and our own script averages over energy, so counts and shares are approximate.", "A shell's centre is the mean energy of the middle 80% of its filled states, over all its element's atoms, and its marks are the means around their 10% and 90% points. Its count includes its share of the bonds, so a formally empty shell has one too.", "What a shell has below the lowest energy that is counted, as in the 2s bands of N, O and F, is left out, so its count can be short.", "Energies are from the Fermi level, and states are counted down to −12 eV. A shell may have gaps between its marks, so its centre is a mean and needn't be a level. Weight in a distant band can pull a mark far out, and the centre too.", "The U lowers the filled states of the shell that it acts on and raises the empty ones, so these figures depend on its size.", "Densities of states are of both spins, and are converged to about 5%, except beside narrow peaks and in dips. Those at the Fermi level are averaged over about 0.1 eV, so beside a steep edge they take in its tail.", "The rest of the states lies in shells that aren't named, such as most elements' outer s, or in no orbital, as between the atoms. Most metals' empty p shells aren't projected on, so their neighbours' counts and shares take in part of that weight.", "These states are calculated without spin–orbit coupling, which would split Pt 5d.", "The remaining notes are on the crystal's structure and ground state.", "The magnetic orders were compared without spin–orbit coupling, which is strong on Ru, and can change which is lowest.", "r²SCAN+U can choose the wrong magnetic order, or give one to a crystal that really has none."], "caution": "The crystal's structure or ground state is in some doubt; see the notes after the results.", "structure": {"cell": {"a": 5.077, "c": 8.609}, "sites": [["Co", "2b", 0, 0, 0], ["Pt", "2c", "1/3", "2/3", 0.25], ["Ru", "2d", "2/3", "1/3", 0.25], ["O", "12i", 0.006, 0.3506, 0.6274]], "relaxed_in": "r²SCAN+U (U = 2.3 eV on Co)", "starting_structure": "a calculated one from the Alexandria database"}, "values": {"filled_shells": {"Co 3d": {"electrons_per_atom": 7.1, "centre_eV": -3.02, "lower_mark_eV": -5.8, "upper_mark_eV": -0.8}, "Pt 5d": {"electrons_per_atom": 7.4, "centre_eV": -4.43, "lower_mark_eV": -7.2, "upper_mark_eV": -0.7}, "Ru 4d": {"electrons_per_atom": 5.6, "centre_eV": -4.19, "lower_mark_eV": -7.2, "upper_mark_eV": -0.6}, "O 2p": {"electrons_per_atom": 4.8, "centre_eV": -3.82, "lower_mark_eV": -6.9, "upper_mark_eV": -0.8}}, "states_at_the_fermi_level_per_eV_per_atom": 0.48, "mean_states_per_eV_per_atom_in_ranges_from_the_fermi_level": {"−1.5 to 0 eV": 0.73, "−0.3 to 0 eV": 0.78, "0 to 0.3 eV": 0.37, "0 to 1.5 eV": 0.27}, "shares_at_the_fermi_level_percent": {"O 2p": 60, "Pt 5d": 17, "Ru 4d": 13, "Co 3d": 7, "the rest": 2}, "states_at_the_fermi_level_per_eV_per_atom_of_its_element": {"Co 3d": 0.31, "Pt 5d": 0.76, "Ru 4d": 0.57, "O 2p": 0.44}}, "ground_state": {"method": "r²SCAN+U", "program": "our DFT code", "energy_above_hull_meV_per_atom": 88, "magnetic_order": "ferrimagnetic", "kind_of_order_is_decided_in_this_method": false}, "notes_on_the_results": {"notes": ["Within 1.5 eV of the Fermi level the density of states, per eV and atom and averaged over about 0.1 eV, is highest (0.95) at −0.25 eV. It stays above half of that from −2.33 to +0.03 eV, which reaches beyond those 1.5 eV. Unaveraged, it is under 0.002, as in a gap or a very light band, from about +0.32 to +0.67 eV.", "The remaining notes are on the crystal's structure and ground state.", "The magnetic order is undecided, since the lowest states are too close to rank with confidence.", "The electrons with a U may settle in several states, and this is the lowest that a search found in this cell.", "The crystal comes out as a metal with its U, which suits insulators: a U favours moments, and an order of charges or orbitals that would open a gap can be missed."]}, "run_times": {"this_property": ["Our DFT code, r²SCAN+U single point with density of states (18 atoms, 256 k-points, 1,800-point k-mesh for the density of states, spin-polarised): 66 s on 16 vCPUs (AMD EPYC)."]}}